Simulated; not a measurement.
{"formula": "GeSCl2", "space_group": "Pnna", "property": "relaxed structure and formation energy", "method": {"name": "r²SCAN+rVV10", "program": "dft", "known_error": "On crystals of molecules or chains in our tests, it missed measured formation enthalpies by 0.07 eV per atom and volumes by 3% on average. Its competing phases and elements may have used any of our builds. Put on one zero, their energies agreed within 0.13 meV per atom in nine of ten, but about one magnetic run in fifty ended in another state."}, "notes": ["The hull is built from a list of measured and predicted phases of these elements, in the same method. Most of those were relaxed by a learned potential and then loosely by DFT, which in a few left the potential's cell as it was.", "Our list of phases has no other structure of this formula, so none was compared.", "The gap of a halide in r²SCAN+rVV10 is typically 25 to 35% too narrow, by our tests."], "structure": {"cell": {"a": 5.54, "b": 5.161, "c": 15.007}, "sites": [["Ge", "4c", 0.25, 0, 0.1731], ["S", "4d", 0.0007, 0.25, 0.25], ["Cl", "8e", 0.015, 0.7218, 0.4097]], "relaxed_in": "r²SCAN+rVV10", "before_relaxation": {"source": "a calculated one from the Alexandria database", "space_group": "Pnna", "cell": {"a": 6.419, "b": 5.506, "c": 16.569}, "sites": [["Ge", "4c", 0.25, 0, 0.1817], ["S", "4d", 0.0399, 0.25, 0.25], ["Cl", "8e", 0.0312, 0.6908, 0.3935]]}}, "values": {"formation_energy_eV_per_atom": -0.863, "energy_above_hull_meV_per_atom": 8, "cohesive_energy_eV_per_atom": 3.3, "band_gap_eV": 3.33, "gap_is_direct": false, "least_direct_gap_eV": 3.42, "density_g_per_cm3": 2.72, "volume_Å3_per_atom": 26.81, "magnetic_order": "none", "dimensions_of_bonding": 1, "is_polar": false, "nearest_neighbours_Å": {"Ge–Cl": 2.13, "Ge–S": 2.21}, "neighbours": {"Ge": "2 Cl at 2.13 Å and 2 S at 2.21 Å [GeCl₂S₂ tetrahedron, angles 104 to 117°]", "S": "2 Ge at 2.21 Å (103° apart)", "Cl": "1 Ge at 2.13 Å"}, "shortest_distances_of_other_pairs_Å": {"Ge–Ge": 3.46}, "lowest_mixture_of_other_formulas": [{"formula": "GeCl4", "space_group": "P2_1/c", "share_of_atoms": 0.625, "formation_energy_eV_per_atom": -1.155, "structure_is_from": "the Materials Project"}, {"formula": "GeS2", "space_group": "I-42d", "share_of_atoms": 0.375, "formation_energy_eV_per_atom": -0.399, "structure_is_from": "the Materials Project"}], "energy_above_that_mixture_meV_per_atom": 8}, "notes_on_the_results": {"notes": ["DFT reaches this structure both by itself and after a learned potential has taken the relaxation's first steps. No distortion of lower symmetry was looked for, except any that an order of spins or orbitals brings, so the crystal may be unstable against one.", "Through its 2 S and 2 Cl, Ge shares corners with 2 Ge (Ge–S–Ge 103°).", "The strongest bonds, judged by their lengths, form chains, and the shortest contact between those is Cl–Cl at 3.55 Å.", "The formation energy is relative to diamond Ge, orthorhombic S₈ and Cl₂ molecules.", "No moments survive from a start with parallel spins.", "The band gap is indirect, from the zone-boundary point k = (0.5, 0.5, 0.5) to Γ. The least direct gap lies at a point near k = (0.5, 0.49, 0.5). Here k is in the reciprocal axes of the conventional cell."]}, "run_times": {"relaxation_and_ground_state": ["The learned potential PET-MAD, first guess at the structure, which DFT may not use (16 atoms): 12 s on 4 vCPUs (Intel Xeon).", "r²SCAN+rVV10 single point, 2 runs (16 atoms, 18 k-points, spin-polarised): 24 to 25 s each on 4 vCPUs (Intel Xeon).", "r²SCAN+rVV10 relaxation, 4 runs (16 atoms): from 14 s (18 k-points, 6 steps) to 55 s (18 k-points, 9 steps) on 4 vCPUs, summing to 2.0 min.", "r²SCAN+rVV10 single point with band energies (16 atoms, 24 k-points, bands at 48 k-points): 9 s on 16 vCPUs (Intel Xeon).", "r²SCAN+rVV10 single point with band energies, 2 runs (16 atoms, 24 k-points): 10 s (bands at 7 k-points) and 21 s (bands at 26 k-points) on 4 vCPUs.", "Together these used 16 vCPU-minutes."]}}